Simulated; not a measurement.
{"formula": "SrFe3(P2O7)2", "space_group": "P2_1/c", "property": "band gap and magnetic moments under pressure", "method": {"name": "r²SCAN+U (U = 2.5 eV on Fe), from cells of slightly less and more volume with the shape and atoms relaxed, at 0 K", "program": "dft", "known_error": "In our tests of r²SCAN on nine mostly stiff crystals without moments, the gap's dE/d ln V was on average 1.0 eV from the measured one and its dE/dP 7 meV per GPa, though a soft crystal's error per GPa can be many times that, and those tests say nothing of a magnet's slopes."}, "notes": ["The remaining notes are on the crystal's structure and ground state.", "In our tests on oxides, the gap in r²SCAN with a U missed measured ones by 0.5 eV on average, and was about as often too wide as too narrow.", "r²SCAN+U can choose the wrong magnetic order, or give one to a crystal that really has none."], "values": {"gap_slope_with_pressure_meV_per_GPa": -13.6, "gap_slope_with_log_volume_eV": 1.29, "least_direct_gap_slope_with_log_volume_eV": 1.4, "log_moment_slope_with_log_volume": 0.01, "hydrostatic_bulk_modulus_GPa": 94.5}, "structure": {"cell": {"a": 7.569, "b": 7.756, "c": 9.605, "beta": 112.14}, "sites": [["Sr", "2a", 0, 0, 0], ["Fe", "2b", 0.5, 0, 0], ["Fe", "4e", 0.3104, 0.1236, 0.4715], ["P", "4e", 0.1026, 0.0544, 0.7033], ["P", "4e", 0.3875, 0.7048, 0.1932], ["O", "4e", 0.0971, 0.5108, 0.8049], ["O", "4e", 0.1171, 0.1789, 0.5876], ["O", "4e", 0.184, 0.6302, 0.1794], ["O", "4e", 0.2245, 0.1116, 0.865], ["O", "4e", 0.3416, 0.6246, 0.6099], ["O", "4e", 0.4713, 0.578, 0.1141], ["O", "4e", 0.5002, 0.7163, 0.3618]], "relaxed_in": "r²SCAN+U (U = 2.5 eV on Fe)", "starting_structure": "a calculated one from the Materials Project"}, "ground_state": {"method": "r²SCAN+U", "program": "dft", "energy_above_hull_meV_per_atom": 0, "band_gap_eV": 3.35, "magnetic_order": "antiferromagnetic"}, "notes_on_the_results": {"notes": ["With 2% less and more volume (steps of 0.02 in ln V), and the shape and atoms relaxed, in the same magnetic order, the pressure changes by +1.99 and −1.79 GPa, which is a bulk modulus of 94.5 GPa. Each 1% of volume changes a by 0.36%, b by 0.44% and c by 0.26%, and the angles too.", "The r²SCAN+U gap changes by −24 meV when squeezed and by +27 meV when stretched, so dE/d ln V is 1.29 eV and dE/dP is −13.6 meV per GPa.", "The least direct gap changes by −26 meV when squeezed and by +30 meV when stretched, so its dE/d ln V is 1.40 eV and its dE/dP is −14.8 meV per GPa.", "The integral of the spin density's size, which is 0.54 μB per atom, changes by −0.03% when squeezed and by +0.02% when stretched, so d ln m/d ln V is 0.01."]}, "run_times": {"this_property": ["r²SCAN+U relaxation in a fixed cell, 7 runs (44 atoms, 80 k-points, spin-polarised): from 1.8 min (2 steps) to 6.5 min (6 steps) on 16 vCPUs (AMD EPYC), summing to 27 min.", "r²SCAN+U single point with band energies, 3 runs (44 atoms, 80 k-points, spin-polarised): from 92 s (bands at 56 k-points) to 1.8 min (bands at 41 k-points) on 16 vCPUs (AMD EPYC), summing to 5.0 min.", "Together these used 8.6 vCPU-hours."]}}